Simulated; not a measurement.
{"formula": "Sr4BiSbN", "space_group": "Cmcm", "property": "band gap", "method": {"name": "HSE06, without phonons or spin–orbit coupling", "program": "dft", "known_error": "In our tests HSE06 closed several narrow gaps, of up to 0.3 eV, and an optical one of 0.75 eV. A zero can also be false where the real crystal has a lower symmetry."}, "notes": ["The calculation keeps the crystal's symmetry, so it could miss a gap that needs orbitals or charges to order, or atoms to pair."], "caution": "Some of these results are doubtful; see the notes after them.", "structure": {"cell": {"a": 7.183, "b": 17.055, "c": 7.18}, "sites": [["Sr", "4c", 0, 0.0864, 0.25], ["Sr", "4c", 0, 0.4106, 0.25], ["Sr", "8d", 0.25, 0.25, 0], ["Bi", "4c", 0, 0.6096, 0.25], ["Sb", "4c", 0, 0.8879, 0.25], ["N", "4c", 0, 0.2505, 0.25]], "relaxed_in": "r²SCAN+rVV10", "starting_structure": "a calculated one from the Alexandria database"}, "values": {"band_gap_eV": 0.0}, "ground_state": {"method": "r²SCAN+rVV10", "program": "dft", "energy_above_hull_meV_per_atom": 61, "band_gap_eV": 0.0, "band_gap_with_spin_orbit_eV": 0.0, "magnetic_order": "ferromagnetic", "kind_of_order_is_decided_in_this_method": false}, "notes_on_the_results": {"notes": ["HSE06 loses the moments that r²SCAN+rVV10 has, so its result is for a state without any.", "The remaining notes are on the crystal's structure and ground state.", "The magnetic order is undecided, since the lowest states are too close to rank with confidence. DFT often gives a metal weak moments that the real one lacks, so this one's may not be real.", "The moments vanish in a run with spin–orbit coupling, so the magnetic order that is given may exist only without it."]}, "run_times": {"this_property": ["HSE06 single point with band energies (14 atoms, 36 k-points, bands at 9 k-points, spin-polarised): 2.7 min on 16 vCPUs (Intel Xeon)."]}}